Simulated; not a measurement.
{"formula": "LaVO4", "space_group": "I4_1/a", "property": "band gap under pressure", "method": {"name": "r²SCAN, from cells of slightly less and more volume with the shape and atoms relaxed, at 0 K", "program": "dft", "known_error": "In our tests of r²SCAN on nine mostly stiff crystals without moments, the gap's dE/d ln V was on average 1.0 eV from the measured one and its dE/dP 7 meV per GPa, though a soft crystal's error per GPa can be many times that."}, "notes": ["The remaining notes are on the crystal's structure and ground state.", "In our tests on thirteen oxides of pentavalent V, the gap in r²SCAN was from 13% narrower than the measured one to 30% wider, and more often wider."], "caution": "Some of these results are doubtful; see the notes after them.", "values": {"gap_slope_with_pressure_meV_per_GPa": 4.9, "gap_slope_with_log_volume_eV": -0.66, "least_direct_gap_slope_with_log_volume_eV": -1.13, "hydrostatic_bulk_modulus_GPa": 135}, "measured": ["Measured on LaVO4 (P21/c): bulk modulus 106 GPa (equation of state).", "Measured on LaVO4 (P21/c): bulk modulus 99 GPa (equation of state)."], "structure": {"origin_choice": 2, "cell": {"a": 5.199, "c": 11.951}, "sites": [["La", "4a", 0, 0.25, 0.125], ["V", "4b", 0, 0.25, 0.625], ["O", "16f", 0.1269, 0.0022, 0.7025]], "relaxed_in": "r²SCAN", "starting_structure": "a calculated one from the Alexandria database"}, "ground_state": {"method": "r²SCAN", "program": "dft", "energy_above_hull_meV_per_atom": 18, "band_gap_eV": 3.51, "magnetic_order": "none"}, "notes_on_the_results": {"notes": ["With 2% less and more volume (steps of 0.02 in ln V), and the shape and atoms relaxed, the pressure changes by +2.82 and −2.57 GPa, which is a bulk modulus of 135 GPa. Each 1% of volume changes a by 0.30% and c by 0.39%.", "The r²SCAN gap changes by +14 meV when squeezed and by −13 meV when stretched, so dE/d ln V is −0.66 eV and dE/dP is 4.9 meV per GPa.", "The least direct gap changes by +23 meV when squeezed and by −22 meV when stretched, so its dE/d ln V is −1.13 eV and its dE/dP is 8.4 meV per GPa.", "A slope of under 1 eV in the volume is within the method's error, so even its sign is unsure.", "The remaining notes are on the crystal's structure and ground state.", "The crystal lies 18 meV per atom above another structure of this formula, one from the Materials Project in space group I4_1/amd.", "Another structure of this formula, a measured one (COD 2300278) in space group P2_1/c, lies 8 meV per atom below the crystal."]}, "run_times": {"this_property": ["r²SCAN relaxation in a fixed cell, 5 runs (12 atoms, 245 k-points): from 6 s (1 step) to 12 s (4 steps) on 16 vCPUs (AMD EPYC), summing to 44 s.", "r²SCAN single point with band energies, 3 runs (12 atoms, 75 k-points, bands at 26 k-points): 8 to 9 s each on 4 vCPUs (AMD EPYC), summing to 26 s.", "Together these used 13 vCPU-minutes."]}}